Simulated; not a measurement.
{"formula": "C9H7ClF3NO4S", "space_group": "P-1", "property": "band gap under pressure", "method": {"name": "r²SCAN+rVV10, from cells of slightly less and more volume with the shape and atoms relaxed, at 0 K", "program": "dft", "known_error": "In our tests of r²SCAN on nine mostly stiff crystals without moments, the gap's dE/d ln V was on average 1.0 eV from the measured one and its dE/dP 7 meV per GPa, though a soft crystal's error per GPa can be many times that."}, "notes": ["Its molecules, chains or layers are only weakly bound to one another, so the modulus, and any slope per GPa, is rough.", "The remaining notes are on the crystal's structure and ground state.", "In a crystal of molecules, the gap in r²SCAN+rVV10 was typically 35 to 45% narrower than by G₀W₀ in our tests."], "structure": {"cell": {"a": 5.028, "b": 9.724, "c": 11.625, "alpha": 83.69, "beta": 86.84, "gamma": 84.62}, "sites": [["C", "2i", 0.0044, 0.3647, 0.3335], ["C", "2i", 0.023, 0.461, 0.2264], ["C", "2i", 0.029, 0.8152, 0.4631], ["C", "2i", 0.1458, 0.2884, 0.5262], ["C", "2i", 0.1649, 0.3775, 0.4255], ["C", "2i", 0.1766, 0.7392, 0.6553], ["C", "2i", 0.1895, 0.8287, 0.5534], ["C", "2i", 0.2692, 0.9729, 0.8654], ["C", "2i", 0.2541, 0.6344, 0.12], ["H", "2i", 0.0459, 0.8839, 0.3839], ["H", "2i", 0.0911, 0.716, 0.1249], ["H", "2i", 0.3015, 0.458, 0.4172], ["H", "2i", 0.2414, 0.5839, 0.0416], ["H", "2i", 0.3288, 0.9077, 0.543], ["H", "2i", 0.3215, 0.6602, 0.8113], ["H", "2i", 0.4472, 0.6747, 0.1235], ["O", "2i", 0.1375, 0.5263, 0.8506], ["O", "2i", 0.2338, 0.5343, 0.2208], ["O", "2i", 0.3024, 0.2003, 0.1351], ["O", "2i", 0.408, 0.0484, 0.3186], ["N", "2i", 0.3423, 0.7428, 0.748], ["S", "2i", 0.5128, 0.8632, 0.7815], ["Cl", "2i", 0.3376, 0.3091, 0.6418], ["F", "2i", 0.0622, 0.0229, 0.8018], ["F", "2i", 0.1811, 0.8969, 0.9595], ["F", "2i", 0.3878, 0.0787, 0.8968]], "relaxed_in": "r²SCAN+rVV10", "starting_structure": "a measured one from the Crystallography Open Database"}, "values": {"gap_slope_with_pressure_meV_per_GPa": -172, "gap_slope_with_log_volume_eV": 2.03, "least_direct_gap_slope_with_log_volume_eV": 2.03, "hydrostatic_bulk_modulus_GPa": 11.8}, "ground_state": {"method": "r²SCAN+rVV10", "program": "dft", "energy_above_hull_meV_per_atom": 292, "band_gap_eV": 3.11, "magnetic_order": "none"}, "notes_on_the_results": {"notes": ["With 2% less and more volume (steps of 0.02 in ln V), and the shape and atoms relaxed, the pressure changes by +0.26 and −0.21 GPa, which is a bulk modulus of 11.8 GPa. Each 1% of volume changes a by 0.51%, b by 0.24% and c by 0.18%, and the angles too.", "The r²SCAN+rVV10 gap changes by −41 meV when squeezed and by +40 meV when stretched, so dE/d ln V is 2.03 eV and dE/dP is −171.7 meV per GPa.", "The gap stays direct, so the least direct gap has nearly the same slope.", "The remaining notes are on the crystal's structure and ground state.", "Its volume ends 9% smaller than in the measured structure from which it began. The calculation leaves out thermal and zero-point expansion."]}, "run_times": {"this_property": ["r²SCAN+rVV10 relaxation in a fixed cell, 11 runs (52 atoms, 80 k-points): from 30 s (1 step) to 4.8 min (10 steps) on 16 vCPUs (Intel Xeon), summing to 24 min.", "r²SCAN+rVV10 single point with band energies, 3 runs (52 atoms, 16 k-points, bands at 50 k-points): 21 to 44 s each on 16 vCPUs (Intel Xeon), summing to 89 s.", "Together these used 6.7 vCPU-hours."]}}